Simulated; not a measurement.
{"formula": "Sn4GeTe5", "space_group": "R-3m", "property": "effective masses", "method": {"name": "r²SCAN+rVV10 without spin–orbit coupling or phonons, as the bare bands' conductivity masses, averaged over each edge's carriers at 300 K", "program": "The DFT code and BoltzTraP2 26.3.1", "known_error": "Our tests don't cover masses that fail their checks, or that are from a gap under 0.1 eV."}, "notes": ["The remaining notes are on the crystal's structure and ground state.", "The ground state's two gaps alone don't show whether spin–orbit coupling has inverted the bands."], "caution": "Some of these results are doubtful; see the notes after them.", "values": {"electron_mass_mₑ": null, "hole_mass_mₑ": null}, "structure": {"cell": {"a": 4.417, "c": 54.267}, "sites": [["Sn", "6c", 0, 0, 0.2009], ["Sn", "6c", 0, 0, 0.3974], ["Ge", "3a", 0, 0, 0], ["Te", "3b", 0, 0, 0.5], ["Te", "6c", 0, 0, 0.0983], ["Te", "6c", 0, 0, 0.3034]], "relaxed_in": "r²SCAN+rVV10", "starting_structure": "a calculated one from the Alexandria database"}, "ground_state": {"method": "r²SCAN+rVV10", "program": "dft", "energy_above_hull_meV_per_atom": 14, "magnetic_order": "none"}, "notes_on_the_results": {"notes": ["Carrier masses, by BoltzTraP2 on the DFT code's bands in r²SCAN+rVV10 without spin–orbit coupling, whose gap is 0.06 eV. They are averaged over the carriers in all of a band edge's valleys at 300 K, with one relaxation time. Below, k is in the reciprocal axes of the conventional cell. The figures in these notes are only a guide, and aren't given as values.", "Electrons, whose edge lies at the zone-boundary point k = (0.5, 0, 0.5): 0.18 mₑ in the ab plane and 0.12 along c, with a harmonic mean of 0.15. Their band comes within 0.02 eV of that edge at the zone-boundary point k = (0, 0, 1.5), where the gap counts as direct. Their density-of-states mass, with all bands and valleys, is 0.84 mₑ. At the edge's own wavevector, the next band lies 0.09 eV higher. Among the states within 0.1 eV of the edge, that vertical distance falls to zero.", "Holes, whose edge lies at the zone-boundary point k = (0, 0, 1.5): 0.018 mₑ in the ab plane and 0.062 along c, with a harmonic mean of 0.024. Their density-of-states mass, with all bands and valleys, is 0.023 mₑ. At the edge's own wavevector, the next band lies 0.66 eV lower. Among the states within 0.1 eV of the edge, that vertical distance falls to about 0.52 eV.", "The interpolation failed our checks on a uniform k-mesh of 196 points, so these masses are from one of 675, with any finer points near the band edges.", "With a gap under 0.1 eV the masses are unsure, since a slight error in the levels could close it, or change a light mass greatly.", "The remaining notes are on the crystal's structure and ground state.", "In r²SCAN+rVV10, a gap as narrow as this crystal's is often half the real one, or less."]}, "run_times": {"this_property": ["r²SCAN+rVV10 single point with band energies (10 atoms, 100 k-points, bands at 24 k-points): 14 s on 4 vCPUs (AMD EPYC).", "r²SCAN+rVV10 single point with band energies, 11 runs (10 atoms, 100 k-points): from 8 s (bands at 72 k-points) to 32 s (bands at 752 k-points) on 16 vCPUs, summing to 3.8 min.", "BoltzTraP2, band interpolation and Boltzmann transport (10 atoms, 4 bands, 691 irreducible k-points): 18 s on 4 vCPUs (AMD EPYC).", "BoltzTraP2, band interpolation and Boltzmann transport (10 atoms, 4 bands, 2,030 irreducible k-points): 94 s on 32 vCPUs (Intel Xeon).", "Together these used 1.9 vCPU-hours."]}}